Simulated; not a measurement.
{"formula": "Al2Mo3O12", "space_group": "Pbcn", "property": "point defect", "of": {"defect": "Nb on Mo's site", "site": ["Mo", "8d", 0.1452, 0.1019, 0.3799]}, "method": {"name": "DD-RSH-CAM supercell at one k-point, with the atoms held where r²SCAN left them after a search in PBEsol, and corrected for its size", "program": "VASP 6.6.1, with our DFT code for the band gap and the permittivities, and pydefect 0.10.1 for the correction", "known_error": "Four deep acceptors' levels were 0.4 to 1.2 eV deeper than measured."}, "notes": ["Where Nb has a partly filled d or f shell, its levels are less sure, since its structures and spins are r²SCAN's, and a hybrid too can misplace such a shell.", "This Nb has no valence electron left to give once the defect's charge is −1, so at +1 the further holes are on the host's atoms, some of which may have formed a new bond. Only the nearest neighbours are listed, so longer bonds may be left out.", "The remaining notes are on the crystal's structure and ground state.", "In a wide-gap oxide of Ti, V, Nb, Ta, Mo or W, the gap in r²SCAN is typically 0 to 15% below the measured edge of absorption, by our tests."], "caution": "Some of these results are doubtful; see the notes after them.", "values": {"host_band_gap_eV": 7.47, "stable_charges": null, "transition_levels": [{"charges": "+2/+1", "above_valence_band_eV": null, "below_conduction_band_eV": null}, {"charges": "+1/0", "above_valence_band_eV": null, "below_conduction_band_eV": null}, {"charges": "0/-1", "above_valence_band_eV": 3.05, "below_conduction_band_eV": 4.42}]}, "structure": {"cell": {"a": 12.541, "b": 9.048, "c": 9.13}, "sites": [["Al", "8d", 0.1195, 0.2502, 0.0356], ["Mo", "4c", 0, 0.5242, 0.25], ["Mo", "8d", 0.1452, 0.1019, 0.3799], ["O", "8d", 0.0208, 0.1796, 0.4239], ["O", "8d", 0.0628, 0.3652, 0.8825], ["O", "8d", 0.0965, 0.4102, 0.1667], ["O", "8d", 0.1401, 0.0906, 0.9069], ["O", "8d", 0.1722, 0.1365, 0.1935], ["O", "8d", 0.2439, 0.1802, 0.4929]], "relaxed_in": "r²SCAN", "starting_structure": "a calculated one from the Materials Project"}, "ground_state": {"method": "r²SCAN", "program": "our DFT code", "energy_above_hull_meV_per_atom": 0, "magnetic_order": "none"}, "notes_on_the_results": {"notes": ["Charges from +3 to −1 were calculated, in a supercell of 68 atoms whose images lie 9.0 Å apart. There, at one mean-value k-point, away from Γ, VASP relaxed 18 defect structures with PBEsol, and then, with r²SCAN, the best at each charge that the defect held. A relaxation stops, often at its first step in the second functional, once it is predicted to gain under 4 meV more in the first or 8 meV in the second, and that gain is counted. One that runs out of steps may have up to 50 meV left. The size correction (after Kumagai and Oba) uses a static permittivity of 6.3 to 6.7 by axis. Of two sites it is on the one that is lowest at a charge of −1, by 0.03 eV in PBEsol. Its other charges were started only there, and on another site its levels may differ.", "VASP then ran DD-RSH-CAM on five of the defect's structures and on the perfect cell, with the atoms held. Those are the states that were stable in r²SCAN or might become so, and the hybrid hasn't tested any other charge. The valence-band top is the perfect cell's highest level, moved by r²SCAN's step from its k-point to the true top, and the gap of 7.5 eV is DD-RSH-CAM's by our DFT code. DD-RSH-CAM's share of exact exchange falls from 100% at short range to 33% at long range, which is the inverse of the crystal's electronic permittivity, and is half way between at 0.4 Å. Where a band edge is made of d levels whose shell isn't full, DD-RSH-CAM's gap can be far too wide: by 1 to 3 eV in the monoxides from MnO to NiO (Liu et al., 2020, J. Phys.: Condens. Matter 32, 015502). In our tests it is 0.7 eV too wide in TiO₂, whose shell is empty, and in LiCoO₂, whose cobalt has no moment, it is 6.5 eV where HSE06 gives 4.2.", "The study in r²SCAN has these doubts. The closed shell at a charge of +1 came out unstable beside a stable open one, from whose structure it wasn't started. So a lower form or spin of it may have been missed, and its energy and levels aren't settled. By this method a hole also traps itself in the perfect crystal, by 0.45 eV, so no more than the rest of its depth binds it to the defect. The hybrid ran only on its structures, so a level beside a charge of +1 isn't settled here either.", "As the Fermi level rises through the gap, the defect's charge seems to go from +2 to +1, then 0, then −1. (+2/+1) isn't settled, and came out 2.48 eV above the valence-band top and 4.99 eV below the conduction-band bottom. (+1/0) isn't settled, and came out 2.59 eV above the valence-band top and 4.88 eV below the conduction-band bottom. (0/−1) lies 3.05 eV above the valence-band top and 4.42 eV below the conduction-band bottom.", "Counting from the valence-band top, the study from r²SCAN's energies, in HSE06's gap of 5.3 eV, has (+2/0) unsettled at 0.75 eV; (0/−1) at 1.86 eV. That puts (0/−1) 3.42 eV below HSE06's conduction-band bottom. That study's energy at a charge of 0 isn't plain r²SCAN's, whose self-interaction tends to spread a carrier. The trapped hole's energy is taken from its orbital, as calculated in the same structure without that carrier. Not all of that study's levels are settled.", "At a charge of −1, it has 4 O at 1.86 Å, where Mo had 4 O at 1.76 Å. At a charge of 0, with one unpaired electron and 66% of the atoms' spin on one O, it has 4 O at 1.82 to 1.95 Å, where Mo had 4 O at 1.76 Å. At a charge of +1, it has 5 O at 1.80 to 2.17 Å, where Mo had 4 O at 1.76 Å, and lies 0.9 Å off the site, and one O atom has moved 1.3 Å off its site. At a charge of +2, with one unpaired electron and 93% of the atoms' spin on two O, it has 5 O at 1.78 to 2.14 Å, where Mo had 4 O at 1.76 Å, and lies 1.1 Å off the site, and one O atom has moved 1.4 Å off its site.", "At a charge of 0, DD-RSH-CAM leaves a force of 2.5 eV/Å, net of any in the perfect cell, on an atom, so that state might gain up to some tenths of an eV by relaxing. With self-interaction taken out, the study in r²SCAN traps a hole 1.86 eV from the valence-band top, at a charge of 0. Methods can differ by half an eV or more on such a carrier, even on one structure."]}, "run_times": {"this_property": ["Our DFT code, r²SCAN DFPT permittivity and Born charges with their ground state (68 atoms, 8 k-points, further k-points of its own for the field's response): 70 s on 16 vCPUs (AMD EPYC).", "Our DFT code, RPA@r²SCAN dielectric matrix at one q-point with its ground state (68 atoms, 1 k-point, 4,322 empty bands, 100 eV screening cutoff): 6.1 min on 16 vCPUs (AMD EPYC).", "Our DFT code, DD-RSH-CAM single point (68 atoms, 4 k-points): 4.2 min on 32 vCPUs (AMD EPYC).", "Our DFT code, DD-RSH-CAM's screened stand-in single point with band energies (68 atoms, 4 k-points, bands at 2 k-points): 6.2 min on 32 vCPUs (AMD EPYC).", "Our DFT code, r²SCAN single point (68 atoms, 8 k-points): 30 s on 4 vCPUs (Intel Xeon).", "Our DFT code, HSE06 single point with band energies (68 atoms, 4 k-points, bands at 2 k-points): 4.0 min on 32 vCPUs (AMD EPYC).", "Our DFT code, r²SCAN single point with band energies (68 atoms, 24 k-points, bands at 4 k-points): 24 s on 16 vCPUs (AMD EPYC).", "Our DFT code, r²SCAN DFPT Γ-point phonons, permittivity and Born charges with their ground state (68 atoms, 8 k-points, further k-points of its own for the field's response): 5.5 min on 16 vCPUs (AMD EPYC).", "pydefect, finite-size charge corrections, 30 runs: 2 to 7 s each on 4 vCPUs, summing to 87 s.", "Its runs, timed or not, include those on the perfect crystal, and the semilocal search for the defect's structures."]}}